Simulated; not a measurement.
{"series": "Adatoms on Ru(0001), with a full layer of H in fcc hollows", "what_changes": "the adatom", "about": "These values are gathered from the members' own records, and the series may have further members that aren't given here. A pair of members is compared in the methods that have both. The methods disagree on it if two put it in opposite orders, each by more than any stated margin, and it's otherwise too close to tell if one is within that margin. Signs are counted likewise. A percentage is null where the mean size is within the margin. Agreement between methods doesn't show that they're right.", "quantities": [{"quantity": "barrier for hopping, in the easiest direction, in eV", "methods_and_checks": ["Plane-wave PAW in the DFT code. Sites and paths were searched on a learned potential that was corrected to each member's first method, and were converged in every semilocal one, while any hybrid's values are single points. A barrier for hopping is the highest saddle on the lowest route that was found from the adatom's lowest site to a copy of it, less that site's energy. On flat faces, mostly of metals, r²SCAN+rVV10's barriers have a median error of 26% against 87 measurements, which misses our mark of 20%. Only 9 of them weren't on metals."], "members": [{"member": "Na", "r²SCAN+rVV10": 0.111, "rev-vdW-DF2": 0.102, "RPBE": 0.099}, {"member": "Mg", "note": "Its own record lists a doubt.", "r²SCAN+rVV10": 0.468, "rev-vdW-DF2": 0.456, "RPBE": 0.299}, {"member": "Al", "r²SCAN+rVV10": 0.375, "rev-vdW-DF2": 0.193, "RPBE": 0.208}, {"member": "Si", "r²SCAN+rVV10": 0.802, "rev-vdW-DF2": 0.705, "RPBE": 0.707}, {"member": "Ti", "note": "Its own record lists a doubt.", "r²SCAN+rVV10": 0.578, "rev-vdW-DF2": 0.58, "RPBE": 0.401}, {"member": "V", "r²SCAN+rVV10": 0.674, "rev-vdW-DF2": 0.784, "RPBE": 0.711}, {"member": "Cr", "r²SCAN+rVV10": 0.29, "rev-vdW-DF2": 0.259, "RPBE": 0.24}, {"member": "Mn", "r²SCAN+rVV10": 0.266, "rev-vdW-DF2": 0.275, "RPBE": 0.231}, {"member": "Fe", "r²SCAN+rVV10": 0.483, "rev-vdW-DF2": 0.438, "RPBE": 0.407}, {"member": "Co", "r²SCAN+rVV10": 0.407, "rev-vdW-DF2": 0.401, "RPBE": 0.348}, {"member": "Ni", "note": "Its own record lists a doubt.", "r²SCAN+rVV10": 0.398, "rev-vdW-DF2": 0.382, "RPBE": 0.362}, {"member": "Cu", "r²SCAN+rVV10": 0.317, "rev-vdW-DF2": 0.255, "RPBE": 0.242}, {"member": "Zn", "note": "Its own record lists a doubt.", "r²SCAN+rVV10": 0.239, "rev-vdW-DF2": 0.098, "RPBE": 0.053}, {"member": "Ga", "r²SCAN+rVV10": 0.092, "rev-vdW-DF2": 0.068, "RPBE": 0.064}, {"member": "Ge", "r²SCAN+rVV10": 0.887, "rev-vdW-DF2": 0.872, "RPBE": 0.917}, {"member": "Y", "note": "Its own record lists a doubt, and the adatom is only metastable on the surface. A rearranged structure has an adsorption energy of -5.10 eV in r²SCAN+rVV10.", "r²SCAN+rVV10": 0.497, "rev-vdW-DF2": 0.514, "RPBE": 0.577}, {"member": "Ru", "note": "Its own record lists a doubt, and the adatom is only metastable on the surface.", "r²SCAN+rVV10": 0.358, "rev-vdW-DF2": 0.459, "RPBE": 0.388}, {"member": "Rh", "note": "Its own record lists a doubt.", "r²SCAN+rVV10": 0.431, "rev-vdW-DF2": 0.404, "RPBE": 0.413}, {"member": "Pd", "r²SCAN+rVV10": 0.34, "rev-vdW-DF2": 0.319, "RPBE": 0.306}, {"member": "Ag", "r²SCAN+rVV10": 0.234, "rev-vdW-DF2": 0.194, "RPBE": 0.189}, {"member": "In", "r²SCAN+rVV10": 0.078, "rev-vdW-DF2": 0.064, "RPBE": 0.051}, {"member": "Sn", "r²SCAN+rVV10": 0.67, "rev-vdW-DF2": 0.617, "RPBE": 0.634}, {"member": "Sb", "r²SCAN+rVV10": 1.018, "rev-vdW-DF2": 0.975, "RPBE": 1.032}, {"member": "Au", "r²SCAN+rVV10": 0.291, "rev-vdW-DF2": 0.255, "RPBE": 0.234}, {"member": "Pb", "r²SCAN+rVV10": 0.055, "rev-vdW-DF2": 0.043, "RPBE": 0.048}, {"member": "Bi", "r²SCAN+rVV10": 0.999, "rev-vdW-DF2": 0.928, "RPBE": 0.987}], "agreement": {"margin": 0.02, "all methods": {"on_each_member's_sign": {"agree": 26, "disagree": 0}, "on_each_pair's_order": {"agree": 281, "disagree": 16, "too_close_to_tell": 28}}, "rev-vdW-DF2 against r²SCAN+rVV10": {"on_each_member's_sign": {"agree": 26, "disagree": 0}, "on_each_pair's_order": {"agree": 295, "disagree": 10, "too_close_to_tell": 20}, "mean_difference": -0.0276, "mean_absolute_difference_as_percent_of_the_mean_size": 10.5, "mean_absolute_difference_in_changes_between_members_as_percent_of_their_mean_size": 20.2}, "RPBE against r²SCAN+rVV10": {"on_each_member's_sign": {"agree": 26, "disagree": 0}, "on_each_pair's_order": {"agree": 283, "disagree": 13, "too_close_to_tell": 29}, "mean_difference": -0.0465, "mean_absolute_difference_as_percent_of_the_mean_size": 14.0, "mean_absolute_difference_in_changes_between_members_as_percent_of_their_mean_size": 24.6}}}, {"quantity": "adsorption energy, in eV", "methods_and_checks": ["Plane-wave PAW in the DFT code. Sites and paths were searched on a learned potential that was corrected to each member's first method, and were converged in every semilocal one, while any hybrid's values are single points. An adsorption energy is from the clean slab and the free atom, and is negative where the atom binds. Against 26 measured adsorption energies of metal atoms, nearly all on metals, r²SCAN+rVV10's median error is 26% (0.53 eV; always guessing the measured median gives 15%), and it binds too strongly in 21. That misses our mark of 10%."], "members": [{"member": "Na", "r²SCAN+rVV10": -2.25, "rev-vdW-DF2": -2.033, "RPBE": -1.747}, {"member": "Mg", "note": "Its own record lists a doubt.", "r²SCAN+rVV10": -1.631, "rev-vdW-DF2": -1.291, "RPBE": -0.893}, {"member": "Al", "r²SCAN+rVV10": -3.011, "rev-vdW-DF2": -2.782, "RPBE": -2.336}, {"member": "Si", "r²SCAN+rVV10": -4.819, "rev-vdW-DF2": -4.664, "RPBE": -4.146}, {"member": "Ti", "note": "Its own record lists a doubt.", "r²SCAN+rVV10": -4.923, "rev-vdW-DF2": -5.385, "RPBE": -4.655}, {"member": "V", "r²SCAN+rVV10": -3.849, "rev-vdW-DF2": -4.491, "RPBE": -3.684}, {"member": "Cr", "r²SCAN+rVV10": -2.393, "rev-vdW-DF2": -2.45, "RPBE": -1.888}, {"member": "Mn", "r²SCAN+rVV10": -2.62, "rev-vdW-DF2": -2.567, "RPBE": -2.037}, {"member": "Fe", "r²SCAN+rVV10": -3.307, "rev-vdW-DF2": -3.322, "RPBE": -2.655}, {"member": "Co", "r²SCAN+rVV10": -3.163, "rev-vdW-DF2": -3.266, "RPBE": -2.523}, {"member": "Ni", "note": "Its own record lists a doubt.", "r²SCAN+rVV10": -3.277, "rev-vdW-DF2": -3.534, "RPBE": -2.833}, {"member": "Cu", "r²SCAN+rVV10": -2.81, "rev-vdW-DF2": -2.422, "RPBE": -1.888}, {"member": "Zn", "note": "Its own record lists a doubt.", "r²SCAN+rVV10": -0.703, "rev-vdW-DF2": -0.316}, {"member": "Ga", "r²SCAN+rVV10": -2.619, "rev-vdW-DF2": -2.527, "RPBE": -2.027}, {"member": "Ge", "r²SCAN+rVV10": -3.982, "rev-vdW-DF2": -3.855, "RPBE": -3.228}, {"member": "Y", "note": "Its own record lists a doubt, and the adatom is only metastable on the surface. A rearranged structure has an adsorption energy of -5.10 eV in r²SCAN+rVV10.", "r²SCAN+rVV10": -4.985, "rev-vdW-DF2": -4.821, "RPBE": -4.119}, {"member": "Zr", "note": "Its own record lists a doubt.", "r²SCAN+rVV10": -6.024, "rev-vdW-DF2": -6.359, "RPBE": -5.515}, {"member": "Nb", "note": "Its own record lists a doubt, and the adatom is only metastable on the surface. A rearranged structure has an adsorption energy of -5.48 eV in r²SCAN+rVV10.", "r²SCAN+rVV10": -4.788, "rev-vdW-DF2": -5.357, "RPBE": -4.396}, {"member": "Mo", "note": "Its own record lists a doubt, and the adatom is only metastable on the surface. A rearranged structure has an adsorption energy of -3.47 eV in r²SCAN+rVV10.", "r²SCAN+rVV10": -2.726, "rev-vdW-DF2": -3.616, "RPBE": -2.555}, {"member": "Ru", "note": "Its own record lists a doubt, and the adatom is only metastable on the surface.", "r²SCAN+rVV10": -3.891, "rev-vdW-DF2": -4.423, "RPBE": -3.433}, {"member": "Rh", "note": "Its own record lists a doubt.", "r²SCAN+rVV10": -4.001, "rev-vdW-DF2": -4.414, "RPBE": -3.535}, {"member": "Pd", "r²SCAN+rVV10": -3.396, "rev-vdW-DF2": -3.09, "RPBE": -2.359}, {"member": "Ag", "r²SCAN+rVV10": -1.999, "rev-vdW-DF2": -1.719, "RPBE": -1.113}, {"member": "In", "r²SCAN+rVV10": -2.562, "rev-vdW-DF2": -2.461, "RPBE": -1.904}, {"member": "Sn", "r²SCAN+rVV10": -3.593, "rev-vdW-DF2": -3.491, "RPBE": -2.79}, {"member": "Sb", "r²SCAN+rVV10": -3.372, "rev-vdW-DF2": -3.4, "RPBE": -2.597}, {"member": "Hf", "note": "Its own record lists a doubt, and the adatom is only metastable on the surface. A rearranged structure has an adsorption energy of -6.41 eV in r²SCAN+rVV10.", "r²SCAN+rVV10": -5.794, "rev-vdW-DF2": -5.676, "RPBE": -4.886}, {"member": "Ta", "note": "Its own record lists a doubt, and the adatom is only metastable on the surface. A rearranged structure has an adsorption energy of -6.65 eV in r²SCAN+rVV10.", "r²SCAN+rVV10": -5.863, "rev-vdW-DF2": -5.983}, {"member": "W", "note": "Its own record lists a doubt, and the adatom is only metastable on the surface. A rearranged structure has an adsorption energy of -5.39 eV in r²SCAN+rVV10.", "r²SCAN+rVV10": -4.942, "rev-vdW-DF2": -5.509, "RPBE": -4.515}, {"member": "Os", "note": "Its own record lists a doubt, and the adatom is only metastable on the surface. A rearranged structure has an adsorption energy of -5.72 eV in r²SCAN+rVV10.", "r²SCAN+rVV10": -4.697, "rev-vdW-DF2": -5.067, "RPBE": -4.082}, {"member": "Ir", "note": "Its own record lists a doubt, and the adatom is only metastable on the surface. A rearranged structure has an adsorption energy of -5.42 eV in r²SCAN+rVV10.", "r²SCAN+rVV10": -4.572, "rev-vdW-DF2": -4.957, "RPBE": -3.997}, {"member": "Pt", "note": "Its own record lists a doubt, and the adatom is only metastable on the surface. A rearranged structure has an adsorption energy of -4.67 eV in r²SCAN+rVV10.", "r²SCAN+rVV10": -4.224, "rev-vdW-DF2": -4.213, "RPBE": -3.336}, {"member": "Au", "r²SCAN+rVV10": -2.415, "rev-vdW-DF2": -2.174, "RPBE": -1.425}, {"member": "Pb", "r²SCAN+rVV10": -3.144, "rev-vdW-DF2": -3.15, "RPBE": -2.427}, {"member": "Bi", "r²SCAN+rVV10": -2.972, "rev-vdW-DF2": -3.117, "RPBE": -2.273}]}]}